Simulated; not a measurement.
{"what": "the O 1s XPS line, atom by atom", "series": ["the O 1s line in this stack, by the atom's bonds and depth, with typical atoms of the commonest and the most unlike bondings", "the core lines of monoclinic HfO₂(001) between electrodes, by the electrode", "the O 1s line of O in each bonding at an interface, from that of the monoclinic HfO₂(001) there, by the stack"], "stack": "monoclinic HfO₂(001) between Ti₃AlC(001) electrodes", "model": "The clean cell has 276 atoms and an area of 132 Å², with sides of 11.5 and 11.6 Å. It repeats the electrode and the oxide with no vacuum, so it's a shorted capacitor with two interfaces, whose outer planes of metal are 18.8 Å apart. The electrode is 5 atomic planes of cubic antiperovskite Ti₃AlC(001), ending in its planes of Ti and Al, as a stand-in for TiAlC. It's strained by −1.7% and −3.0% in the plane, to fit the oxide, which has r²SCAN's lattice. The oxide has its exact formula, with no further oxygen for the electrode. From interface 1 to 2, its planes of 10 cations have 10, 20, 20, 20, 20, 20 and 10 O atoms before, between and after them. The learned potential PET-MAD annealed its faces from 2200 K, with springs that kept the electrode whole and the layers from mixing. r²SCAN took the lowest of 2 such stacks, tried 14 local disturbances on it (none of the last round lowered it by over 0.06 eV), and relaxed its atoms and period. It is one model, and a real interface has many structures.", "method": "XPS binding energies by ΔSCF in VASP 6.6.1, with plane waves to 420 eV and PAW potentials, in the meta-GGA r²SCAN, the meta-GGA LAK and the GGA PBEsol, each self-consistent. A binding energy is the total energy with one core electron taken from one atom, less the ground state's, with the atoms held. The valence electrons relax about the hole. The hole is spherical and has no spin, and the other core electrons are frozen, so there are no multiplets, spin–orbit splittings, satellites or widths. The structures were relaxed beforehand in our DFT code's r²SCAN. The runs have the one k-point (¼, ¼, 0), 0.2 eV of Gaussian smearing and no spin. The electron goes to the Fermi level, so the cell stays neutral. The hole's periodic images are removed by this study's own model of a Gaussian charge between grounded plates, with the oxide's calculated optical permittivity. The metal's electrons screen the hole, partly on its own atom, whose gain is counted in the bands within about 1 eV of the Fermi level. Holes are made only in the metal and within about 5.5 Å of it, since in so small a cell a further one and its images can pull the oxide's conduction band down to the Fermi level. The PAW files are Al_GW, C, Hf_sv_GW, O and Ti_sv. Where mixing didn't settle, a run went on by direct minimisation, and any error from FEXCP is that first try's.", "known_errors": "Against measurements, this study's HSE06 values (r²SCAN's at metals) were off on average by 0.32 eV (28.4%) in 55 shifts of atoms at interfaces or defects (with the right sign in 50 of the 51 of 0.3 eV or more), 0.33 eV (12.1%) in 16 shifts between layers (with the right sign in 16 of the 16 of 0.3 eV or more) and 0.42 eV (42% of a typical shift of 1 eV) in 38 lines counted from another element's or from a metal's Fermi level. Our marks are 25% with nine right signs in ten for each of the first two groups, and 0.5 eV for the third. By those, the first misses. Without GeO₂'s values, whose miss led us to change Ge's PAW file, the first group was 0.29 eV (26.6%) off, and the first misses. 49 more measured values have no calculated one. A measured peak's assignment to a bonding is itself often inferred, and some were measured on another shell, as Ga's and Ge's 3d. Of the shifts in the first two groups, O's 12 were 0.50 eV (32.1%) off. As a test of the frozen core, HSE06's shifts between gas molecules were set against all-electron ΔSCF in PySCF: O 1s was, on average over 15 shifts, 0.02 eV (1%) off. The oxide's binding energies include this model's interface dipole, and are probably too high: against 18 measurements, such stacks' barriers for electrons in our DFT code's HSE06 were 0.8 eV off on average (25%) with oxidised interfaces and 1.3 eV (42%) with stoichiometric ones, mostly too low. In r²SCAN, in two stacks on Ru, a 4 × 4 mesh of k-points lowered the metal's line by 0.12 to 0.13 eV, which can be most of a metal atom's shift, and six of the oxide's by up to 0.06 eV (6% of a shift of 1 eV). In four stacks, twice the area moved eight of the oxide's lines by −0.07 to +0.12 eV. It raised most those whose hole draws part of an electron into the oxide, as happens where the barrier is low. ", "notes": ["With spin, our DFT code's r²SCAN gives some of the clean stack's atoms moments of up to 0.7 μB, which these runs lack."], "conventions": "A shift is positive where the binding energy is higher, and counts from a layer's mean line in the clean stack: O 1s from that of the monoclinic HfO₂(001). A mean line is that of the layer's regular inner atoms, with their mean initial state and the mean screening of up to three of them. In the oxide they are those 3 to 5.5 Å from the metal, which screens them more than it would a thick film, and so unevenly that this zero is uncertain by a few tenths of an eV. A shift's initial-state part is that of the core's Kohn–Sham level in the ground state, and its final-state part is the rest, which comes from how the hole is screened. Each binding energy is calculated as a difference from the same line in a gas, and put on an absolute scale by the measured O 1s at 539.9 eV in H₂O (as given in Huang, J. Chem. Theory Comput., 20, 7990, 2024). A shift uses no measured value. Bader charges are our DFT code's, in r²SCAN, without the hole. Atoms keep their numbers in the clean stack. A depth counts from the plane that divides two layers, which an interface's own atoms can lie on either side of.", "mean_lines": [{"line": "O 1s", "layer": "monoclinic HfO₂(001)", "inner_atoms": 40, "of_which_a_hole_counts_in_the_mean": 3, "shift_eV": "the zero", "O 1s binding energy from the Fermi level, eV": {"r²SCAN": 531.75, "LAK": 531.73, "PBEsol": 531.76}, "standard_deviation_of_their_initial_state_shifts_in_PBEsol_eV": 0.21, "part of the line that is screening by the other layers, in the continuum model, eV": -0.27}], "atoms_with_a_hole": [{"atom": "O125", "place": "3.9 Å into the monoclinic HfO₂(001) from the electrode's outer plane at interface 1", "bonds_angstrom": {"Hf110": 2.058, "Hf116": 2.144, "Hf145": 2.324, "Hf140": 2.332}, "bader_charge": -1.39, "O 1s shift, eV": {"r²SCAN": 0.14, "LAK": 0.12, "PBEsol": 0.16}, "parts_of_PBEsol's_shift_eV": {"initial_state": 0.25, "final_state": -0.09}, "O 1s binding energy from the Fermi level, eV": {"r²SCAN": 531.88, "LAK": 531.84, "PBEsol": 531.92}, "its_gain_of_electrons_with_the_hole_in_r²SCAN": 0.0}, {"atom": "O238", "place": "4.9 Å into the monoclinic HfO₂(001) from the electrode's outer plane at interface 2", "bonds_angstrom": {"Hf229": 2.061, "Hf258": 2.061, "Hf232": 2.111}, "bond_angles_degrees": [102, 110, 148], "bader_charge": -1.36, "O 1s shift, eV": {"r²SCAN": 0.01, "LAK": 0.03, "PBEsol": -0.03}, "parts_of_PBEsol's_shift_eV": {"initial_state": -0.07, "final_state": 0.04}, "O 1s binding energy from the Fermi level, eV": {"r²SCAN": 531.75, "LAK": 531.75, "PBEsol": 531.73}, "its_gain_of_electrons_with_the_hole_in_r²SCAN": 0.0}, {"atom": "O239", "place": "4.7 Å into the monoclinic HfO₂(001) from the electrode's outer plane at interface 2", "bonds_angstrom": {"Hf233": 2.035, "Hf230": 2.04, "Hf259": 2.241}, "bond_angles_degrees": [104, 112, 137], "bader_charge": -1.35, "O 1s shift, eV": {"r²SCAN": -0.16, "LAK": -0.14, "PBEsol": -0.18}, "parts_of_PBEsol's_shift_eV": {"initial_state": -0.23, "final_state": 0.05}, "O 1s binding energy from the Fermi level, eV": {"r²SCAN": 531.59, "LAK": 531.59, "PBEsol": 531.58}, "its_gain_of_electrons_with_the_hole_in_r²SCAN": 0.0}, {"atom": "O276", "place": "1.8 Å into the monoclinic HfO₂(001) from the electrode's outer plane at interface 2", "bonds_angstrom": {"Ti4": 1.899, "Hf263": 2.021, "Hf261": 2.037}, "bond_angles_degrees": [111, 119, 130], "bader_charge": -1.37, "O 1s shift, eV": {"r²SCAN": -0.72, "LAK": -0.79, "PBEsol": -0.65}, "parts_of_PBEsol's_shift_eV": {"initial_state": -0.32, "final_state": -0.33}, "O 1s binding energy from the Fermi level, eV": {"r²SCAN": 531.02, "LAK": 530.94, "PBEsol": 531.11}, "its_gain_of_electrons_with_the_hole_in_r²SCAN": -0.01}, {"atom": "O269", "place": "1.7 Å into the monoclinic HfO₂(001) from the electrode's outer plane at interface 2", "bonds_angstrom": {"Al13": 1.871, "Hf259": 2.017, "Hf266": 2.208}, "bond_angles_degrees": [106, 116, 129], "bader_charge": -1.54, "O 1s shift, eV": {"r²SCAN": -0.71, "LAK": -0.78, "PBEsol": -0.66}, "parts_of_PBEsol's_shift_eV": {"initial_state": -0.22, "final_state": -0.44}, "O 1s binding energy from the Fermi level, eV": {"r²SCAN": 531.03, "LAK": 530.95, "PBEsol": 531.1}, "its_gain_of_electrons_with_the_hole_in_r²SCAN": 0.0}, {"atom": "O272", "place": "1.6 Å into the monoclinic HfO₂(001) from the electrode's outer plane at interface 2", "bonds_angstrom": {"Al5": 1.902, "Hf263": 2.048, "Hf257": 2.174, "Ti6": 2.332}, "bader_charge": -1.55, "O 1s shift, eV": {"r²SCAN": -0.16, "LAK": -0.22, "PBEsol": -0.09}, "parts_of_PBEsol's_shift_eV": {"initial_state": 0.26, "final_state": -0.35}, "O 1s binding energy from the Fermi level, eV": {"r²SCAN": 531.59, "LAK": 531.5, "PBEsol": 531.67}, "its_gain_of_electrons_with_the_hole_in_r²SCAN": -0.01}], "agreement_of_the_functionals_on_those_shifts": {"margin": 0.1, "all methods": {"on_each_atom's_sign": {"agree": 4, "disagree": 0, "too_close_to_tell": 2}, "on_each_pair's_order": {"agree": 11, "disagree": 0, "too_close_to_tell": 4}}, "LAK against r²SCAN": {"on_each_atom's_sign": {"agree": 5, "disagree": 0, "too_close_to_tell": 1}, "on_each_pair's_order": {"agree": 12, "disagree": 0, "too_close_to_tell": 3}, "mean_difference": -0.03, "mean_absolute_difference_as_percent_of_the_mean_size": 13.7, "mean_absolute_difference_in_changes_between_atoms_as_percent_of_their_mean_size": 11.8}, "PBEsol against r²SCAN": {"on_each_atom's_sign": {"agree": 4, "disagree": 0, "too_close_to_tell": 2}, "on_each_pair's_order": {"agree": 12, "disagree": 0, "too_close_to_tell": 3}, "mean_difference": 0.025, "mean_absolute_difference_as_percent_of_the_mean_size": 14.2, "mean_absolute_difference_in_changes_between_atoms_as_percent_of_their_mean_size": 13.2}}, "PBEsol's initial-state shifts of all the O atoms, with no hole": [{"layer": "monoclinic HfO₂(001)", "bonded_to": "two Hf and one Al", "atoms": 3, "mean_eV": -0.05, "range_eV": [-0.22, 0.05]}, {"layer": "monoclinic HfO₂(001)", "bonded_to": "two Hf, one Al and one Ti", "atoms": 4, "mean_eV": 0.2, "range_eV": [0.13, 0.26]}, {"layer": "monoclinic HfO₂(001)", "bonded_to": "three Hf", "atoms": 49, "mean_eV": -0.22, "range_eV": [-0.39, 0.0]}, {"layer": "monoclinic HfO₂(001)", "bonded_to": "four Hf", "atoms": 51, "mean_eV": 0.19, "range_eV": [-0.04, 0.37]}, {"layer": "monoclinic HfO₂(001)", "bonded_to": "three Hf and one Ti", "atoms": 1, "mean_eV": -0.04}, {"layer": "monoclinic HfO₂(001)", "bonded_to": "two Hf and one Ti", "atoms": 12, "mean_eV": -0.18, "range_eV": [-0.4, 0.13]}], "median minutes for one hole on 32 CPUs, with each functional starting from the last one's orbitals": {"PBEsol": 20.2, "r²SCAN": 13.3, "LAK": 20.6}, "run_times": ["single points of the ground state in VASP, in PBEsol, then r²SCAN, then LAK (276 atoms): 4,278 s on 32 vCPUs (Intel Xeon).", "single points with a core hole in VASP, in PBEsol, then r²SCAN, then LAK, 6 runs (276 atoms): 2,717 to 4,385 s each on 32 vCPUs (AMD EPYC, Intel Xeon)."]}